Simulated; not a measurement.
{"formula": "BeGaAlSe4", "space_group": "I-4", "property": "band gap", "method": {"name": "HSE06, without phonons or spin–orbit coupling, but for the values that name the coupling", "program": "dft", "known_error": "In our tests on 150 semiconductors to which it gave 1 to 4 eV, HSE06 missed the measured gap by 0.3 eV on average, and was up to about 1 eV too narrow in ionic ones."}, "notes": ["The change that spin–orbit coupling makes to the gap is from HSE06 made self-consistent with it.", "In our tests on 16 gaps under 4 eV, HSE06 with the coupling was 0.2 eV narrower than measured on average, and it can be 1 eV narrower in an ionic crystal."], "values": {"band_gap_eV": 2.8, "gap_type": "direct", "valence_top_at": "Γ", "conduction_bottom_at": "Γ", "least_direct_gap_eV": 2.8, "band_gap_with_spin_orbit_eV": 2.66, "least_direct_gap_with_spin_orbit_eV": 2.66}, "structure": {"cell": {"a": 5.426, "c": 10.7}, "sites": [["Be", "2a", 0, 0, 0], ["Ga", "2c", 0, 0.5, 0.25], ["Al", "2d", 0, 0.5, 0.75], ["Se", "8g", 0.2461, 0.2489, 0.8868]], "relaxed_in": "r²SCAN", "starting_structure": "a calculated one from the Alexandria database"}, "ground_state": {"method": "r²SCAN", "program": "dft", "energy_above_hull_meV_per_atom": 0, "band_gap_eV": 2.34, "magnetic_order": "none"}, "run_times": {"this_property": ["HSE06 single point with band energies (7 atoms, 75 k-points, bands at 5 k-points): 22 s on 16 vCPUs (Intel Xeon).", "r²SCAN+SOC single point with band energies (7 atoms, 36 k-points, with a search for the band edges over many further k-points): 6 s on 16 vCPUs (AMD EPYC).", "HSE06+SOC single point (7 atoms, 75 k-points): 1.7 min on 16 vCPUs (Intel Xeon).", "Together these used 35 vCPU-minutes."]}}